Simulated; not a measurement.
{"formula": "NaLi2PdF8", "space_group": "P2/m", "property": "refractive index and optical absorption", "method": {"name": "r²SCAN by independent particles, moved to HSE06's gap, without excitons, local fields, phonons or spin–orbit coupling", "program": "dft", "known_error": "We have no test on magnets, and in our tests on 54 other crystals with direct gaps over 1.2 eV, it missed the refractive index measured below the gap by 3% on average."}, "notes": ["The onsets share the error of HSE06's gap. We have no test on such magnets, and in our tests on 44 magnetic insulators of 3d metals HSE06 missed the measured gap by 0.7 eV on average.", "Coordinates of k are in the reciprocal axes of the conventional cell.", "The remaining notes are on the crystal's structure and ground state.", "Where the moments lie on non-metals, the gap in r²SCAN can be far narrower than a hybrid functional's.", "r²SCAN can choose the wrong magnetic order, or give one to a crystal that really has none."], "caution": "Some of these results are doubtful; see the notes after them.", "values": {"refractive_index_at_long_wavelengths": 1.61, "electronic_permittivity": 2.59, "refractive_index_at_589_nm": 1.64, "refractive_index_at_589_nm_by_polarisation": {"at 35° from c": 1.57, "along b": 1.62, "at 36° from a": 1.74}, "birefringence_at_long_wavelengths": 0.144, "birefringence_at_589_nm": 0.166, "abbe_number": 26, "onset_of_direct_absorption_at_1_per_μm_eV": 3.46, "onset_above_band_gap_eV": 0.16, "onset_of_direct_absorption_at_10_per_μm_eV": 5.81, "direct_absorption_at_589_nm_per_μm": 0, "efficiency_of_an_ideal_solar_cell_0.5_μm_thick_by_direct_absorption_percent": 1.2}, "structure": {"cell": {"a": 4.561, "b": 6.55, "c": 4.68, "beta": 90.46}, "sites": [["Na", "1a", 0, 0, 0], ["Li", "2l", 0.5, 0.2707, 0.5], ["Pd", "1b", 0, 0.5, 0], ["F", "2m", 0.3239, 0, 0.3841], ["F", "2n", 0.2739, 0.5, 0.3129], ["F", "4o", 0.2158, 0.2839, 0.8223]], "relaxed_in": "r²SCAN", "starting_structure": "a calculated one from the Alexandria database"}, "ground_state": {"method": "r²SCAN", "program": "dft", "energy_above_hull_meV_per_atom": 43, "magnetic_order": "ferromagnetic", "kind_of_order_is_decided_in_this_method": false}, "notes_on_the_results": {"notes": ["Every transition is moved up by 2.15 eV, which makes the least direct gap 3.41 eV, as in HSE06. The band gap in HSE06 is 3.31 eV, and without phonons nothing is absorbed between the two.", "The transition across r²SCAN's least direct gap, at the zone-boundary point k = (0.5, 0, −0.5), is forbidden or nearly so: its Kane energy 2|p|²/m is under 0.01 eV. The first transition at that point whose mean Kane energy is 1 eV or more lies 2.68 eV higher.", "Some polarisation reaches 1 per μm at 3.43 eV, and each has done so by 4.93 eV. But they don't all reach it at once until 5.20 eV.", "Up to 10 eV, the mean ε₂, smoothed by 0.1 eV, has peaks of 0.30 at 3.8 eV, 2.6 at 6.2 eV, 4.6 at 7.1 eV and 5.6 at 8.2 eV.", "The shift exceeds the gap that it corrects, so the strength of the absorption near the edge is uncertain. Where that absorption is strong, the index is uncertain too, even at long wavelengths. In a magnet one shift for all transitions is crude, and those within an ion's own shell, which colour many such crystals, are missing.", "The remaining notes are on the crystal's structure and ground state.", "The magnetic order is undecided, since the lowest states are too close to rank with confidence."]}, "run_times": {"this_property": ["HSE06 single point with band energies (12 atoms, 60 k-points, bands at 6 k-points, spin-polarised): 37 s on 16 vCPUs (Intel Xeon).", "r²SCAN single point with independent-particle optics (12 atoms, 256 k-points, 83 bands, k·p interpolation between the k-points, spin-polarised): 33 s on 16 vCPUs (Intel Xeon).", "r²SCAN single point with independent-particle optics (12 atoms, 256 k-points, 1 k-point for the optics, 21 empty bands, spin-polarised): 27 s on 16 vCPUs (Intel Xeon).", "Together these used 26 vCPU-minutes."]}}